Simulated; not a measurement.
{"formula": "MgGa2SiN4", "space_group": "I-42m", "property": "surface energy and band edges", "of": {"face": "(1 0 1)", "termination": "half a plane of Mg, with N at 0.63 Å beneath it as cut"}, "method": {"name": "r²SCAN on a slab, with HSE06 for the band edges that are marked so", "program": "dft", "known_error": "In our tests on ten faces, ionisation energies were on average 0.4 eV off in HSE06 and 0.8 in r²SCAN, and up to 1.1 and 1.7 too low (MgO), and seven faces' affinities 0.3 and 0.4 eV off on average, and up to 0.9 and 1.2; the surface energy is untested."}, "notes": ["The band edges are the crystal's own, and leave out the face's states in the gap.", "The cut leaves half of one plane on each side, and a face that ends in a whole plane can have very different values.", "The cut breaks 9.1 Ga–N (1.95 Å) and 9.1 Mg–N (2.06 Å) bonds per nm², for the two new faces together.", "The slab is bare and stoichiometric. A learned potential (PET-OMat) chose its cut and starting positions, from which r²SCAN relaxed it, with its middle held. A reconstruction may have been missed.", "The remaining notes are on the crystal's structure and ground state.", "The gap in r²SCAN is typically 20 to 30% too narrow, by our tests."], "values": {"surface_energy_J_per_m2": 2.64, "ionisation_energy_eV": 5.57, "electron_affinity_eV": 2.24, "ionisation_energy_hse06_eV": 6.08, "electron_affinity_hse06_eV": 1.88, "gap_at_face_eV": 1.61, "filled_surface_states_above_valence_top_eV": 0.82, "empty_surface_states_below_conduction_bottom_eV": 0.89, "tensile_surface_stress_averaged_over_directions_N_per_m": 1.2, "outer_atoms_move_out_from_slab_middle_A": {"Mg": -0.31}}, "structure": {"cell": {"a": 4.538, "c": 8.505}, "sites": [["Mg", "2a", 0, 0, 0], ["Ga", "4d", 0, 0.5, 0.25], ["Si", "2b", 0, 0, 0.5], ["N", "8i", 0.2211, 0.2211, 0.3793]], "relaxed_in": "r²SCAN", "starting_structure": "a calculated one from the Alexandria database", "slab": {"atoms": 80, "thickness_A": 20.0, "surface_cell": {"a": 4.54, "b": 9.64, "gamma": 90.0}}}, "ground_state": {"method": "r²SCAN", "program": "dft", "energy_above_hull_meV_per_atom": 29, "magnetic_order": "none"}, "run_times": {"this_property": ["The learned potential PET-OMat, first guess at the structure, which DFT may not use (8 atoms): 9 s on 4 vCPUs (AMD EPYC).", "The learned potential PET-OMat, screening and relaxations of candidate slabs, 4 runs (at most 128 atoms): from 50 s (1 face) to 11 min (13 faces) on 16 vCPUs, summing to 15 min.", "r²SCAN single point, 3 runs (cell with vacuum): from 15 s (48 atoms, 16 k-points) to 32 s (88 atoms, 10 k-points) on 16 vCPUs, summing to 76 s.", "r²SCAN single point, 9 runs: from 7 s (16 atoms, 90 k-points) to 3.2 min (48 atoms, 99 k-points, cell with vacuum) on 4 vCPUs, summing to 8.1 min.", "r²SCAN relaxation in a fixed cell, 2 runs (cell with vacuum, 5 steps): 54 s (32 atoms, 16 k-points) and 57 s (56 atoms, 8 k-points) on 4 vCPUs (AMD EPYC).", "r²SCAN relaxation in a fixed cell, 2 runs (cell with vacuum, 5 steps): 21 s (48 atoms, 16 k-points) and 45 s (88 atoms, 8 k-points) on 16 vCPUs (AMD EPYC).", "r²SCAN single point with band energies, 3 runs (cell with vacuum): from 19 s (48 atoms, 16 k-points, bands at 24 k-points) to 2.3 min (80 atoms, 15 k-points, bands at 18 k-points) on 16 vCPUs, summing to 4.6 min.", "HSE06 single point with band energies (8 atoms, 75 k-points, bands at 3 k-points): 16 s on 16 vCPUs (Intel Xeon).", "r²SCAN single point with band energies (8 atoms, 75 k-points, bands at 1 k-point): 6 s on 4 vCPUs (Intel Xeon 6975P-C).", "r²SCAN single point, 5 runs: from 12 s (8 atoms, 120 k-points) to 2.0 min (8 atoms, 2,244 k-points) on 4 vCPUs (Intel Xeon), summing to 3.7 min.", "r²SCAN single point, 4 runs (cell with vacuum): from 11 s (48 atoms, 15 k-points) to 60 s (40 atoms, 132 k-points) on 16 vCPUs, summing to 2.7 min.", "HSE06 single point, 3 runs (cell with vacuum): from 27 s (32 atoms, 9 k-points) to 86 s (56 atoms, 3 k-points) on 16 vCPUs, summing to 2.5 min.", "r²SCAN relaxation in a fixed cell, 2 runs (8 k-points, cell with vacuum): 26 s (80 atoms, 6 steps) and 46 s (48 atoms, 5 steps) on 16 vCPUs.", "Together these used 8.5 vCPU-hours.", "These runs were for 5 cuts of its faces together."]}}